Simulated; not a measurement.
{"formula": "Ta2Mo2C3", "space_group": "C2/m", "property": "relaxed structure and formation energy", "method": {"name": "r²SCAN", "program": "dft", "known_error": "On alloys and other crystals with few anions or none in our tests, it missed measured formation enthalpies by 0.05 eV per atom and volumes by 1.5% on average. Its competing phases and elements may have used any of our builds. Put on one zero, their energies agreed within 0.13 meV per atom in nine of ten, but about one magnetic run in fifty ended in another state."}, "notes": ["A learned potential took the relaxation's first steps, and DFT finished it. No distortion of lower symmetry was looked for, except any that an order of spins or orbitals brings, so the crystal may be unstable against one.", "The values with spin–orbit coupling rest on a further run, with no atom moved. All the others leave it out.", "The hull is built from a list of measured and predicted phases of these elements, in the same method. Most of those were relaxed by a learned potential and then loosely by DFT, which in a few left the potential's cell as it was.", "In our tests the cohesive energies of 22 transition metals missed by 0.4 eV per atom on average, and a compound carries its elements' errors in proportion.", "The states at the Fermi level are averaged over about 0.1 eV.", "A label such as C1 counts that element's sites, in the structure's order.", "The formation energy is relative to bcc Ta, bcc Mo and graphite.", "Our list of phases has no other structure of this formula, so none was compared."], "structure": {"cell": {"a": 10.274, "b": 3.096, "c": 5.358, "beta": 101.74}, "sites": [["Ta", "4i", 0.3776, 0, 0.129], ["Mo", "4i", 0.1375, 0, 0.3683], ["C", "2a", 0, 0, 0], ["C", "4i", 0.2513, 0, 0.7565]], "relaxed_in": "r²SCAN", "before_relaxation": {"source": "a calculated one from the Alexandria database", "space_group": "C2/m", "cell": {"a": 10.344, "b": 3.114, "c": 5.387, "beta": 101.93}, "sites": [["Ta", "4i", 0.377, 0, 0.1272], ["Mo", "4i", 0.1383, 0, 0.3664], ["C", "2a", 0, 0, 0], ["C", "4i", 0.25, 0, 0.7548]]}}, "values": {"formation_energy_eV_per_atom": -0.408, "energy_above_hull_meV_per_atom": 44, "cohesive_energy_eV_per_atom": 7.55, "band_gap_eV": 0.0, "states_at_fermi_level_per_eV_per_atom": 0.4, "unenhanced_sommerfeld_coefficient_mJ_per_K2_per_mol_of_atoms": 0.93, "density_g_per_cm3": 11.74, "volume_Å3_per_atom": 11.92, "magnetic_order": "none", "formation_energy_with_spin_orbit_eV_per_atom": -0.404, "band_gap_with_spin_orbit_eV": 0.0, "states_at_fermi_level_with_spin_orbit_per_eV_per_atom": 0.4, "dimensions_of_bonding": 3, "is_polar": false, "nearest_neighbours_Å": {"Mo–C": 2.11, "Ta–C": 2.15}, "neighbours": {"Ta": "5 C (1 at 2.15, 2 at 2.19 and 2 at 2.20 Å), 7 Mo at 3.00 to 3.14 Å and 5 Ta (2 at 3.10, 1 at 3.11 and 2 at 3.12 Å)", "Mo": "4 C (2 at 2.11, 1 at 2.17 and 1 at 2.18 Å), 4 Mo (2 at 2.90 and 2 at 3.10 Å) and 7 Ta at 3.00 to 3.14 Å", "C1": "2 Mo at 2.18 Å and 4 Ta at 2.19 Å", "C2": "3 Mo (2 at 2.11 and 1 at 2.17 Å) and 3 Ta (1 at 2.15 and 2 at 2.20 Å)"}, "lowest_mixture_of_other_formulas": [{"formula": "Ta4MoC4", "space_group": "I4/m", "share_of_atoms": 0.643, "formation_energy_eV_per_atom": -0.624, "structure_is_from": "Alexandria"}, {"formula": "Mo2C", "space_group": "Pbcn", "share_of_atoms": 0.214, "formation_energy_eV_per_atom": -0.132, "structure_is_from": "the Materials Project"}, {"formula": "MoC", "space_group": "P-6m2", "share_of_atoms": 0.143, "formation_energy_eV_per_atom": -0.159, "structure_is_from": "the Materials Project"}], "energy_above_that_mixture_meV_per_atom": 44}, "notes_on_the_results": {"notes": ["Through its 5 C, Ta shares edges with 5 Ta and 3 Mo, and corners with 2 Ta (Ta–C–Ta 180°) and 7 Mo. Through its 4 C, Mo shares edges with 3 Ta and 2 Mo, and corners with 7 Ta and 3 Mo (Mo–C–Mo 94 to 180°).", "No lower state came from starting with parallel or opposed spins."]}, "run_times": {"relaxation_and_ground_state": ["The learned potential PET-MAD, first guess at the structure, which DFT may not use (7 atoms): 14 s on 4 vCPUs (AMD EPYC).", "r²SCAN single point, 9 runs (7 atoms): from 8 s (120 k-points, spin-polarised) to 18 s (432 k-points, spin-polarised, light settings) on 4 vCPUs (AMD EPYC), summing to 1.7 min.", "r²SCAN single point, 4 runs (14 atoms, spin-polarised, light settings): from 8 s (225 k-points) to 16 s (240 k-points) on 16 vCPUs (AMD EPYC), summing to 46 s.", "r²SCAN relaxation (7 atoms, 432 k-points, 8 steps): 11 s on 16 vCPUs (AMD EPYC).", "r²SCAN single point with band energies (7 atoms, 588 k-points, bands at 798 k-points): 11 s on 16 vCPUs (AMD EPYC).", "r²SCAN single point with density of states (7 atoms, 225 k-points, 1,800-point k-mesh for the density of states): 7 s on 16 vCPUs (AMD EPYC).", "r²SCAN+SOC single point with density of states (7 atoms, 225 k-points, 1,800-point k-mesh for the density of states): 21 s on 16 vCPUs (AMD EPYC).", "Together these used 33 vCPU-minutes."]}}